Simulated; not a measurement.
{"formula": "YCuOS", "space_group": "P4/nmm", "property": "relaxed structure and formation energy", "method": {"name": "r²SCAN", "program": "dft", "known_error": "On compounds other than oxides and halides in our tests, it missed measured formation enthalpies by 0.06 eV per atom and volumes by 1.6% on average. Its competing phases and elements may have used any of our builds. Put on one zero, their energies agreed within 0.13 meV per atom in nine of ten, but about one magnetic run in fifty ended in another state."}, "notes": ["A learned potential took the relaxation's first steps, and DFT finished it. No distortion of lower symmetry was looked for, except any that an order of spins or orbitals brings, so the crystal may be unstable against one.", "The hull is built from a list of measured and predicted phases of these elements, in the same method. Most of those were relaxed by a learned potential and then loosely by DFT, which in a few left the potential's cell as it was.", "In our tests the cohesive energies of 22 transition metals missed by 0.4 eV per atom on average, and a compound carries its elements' errors in proportion.", "Our list of phases has no other structure of this formula, so none was compared.", "r²SCAN puts Cu's and Ag's filled d levels too high, so such a compound's gap is typically 0.6 to 1.1 eV too narrow, and can close."], "structure": {"origin_choice": 2, "cell": {"a": 3.809, "c": 8.348}, "sites": [["Y", "2c", 0.25, 0.25, 0.3636], ["Cu", "2a", 0.75, 0.25, 0], ["O", "2b", 0.75, 0.25, 0.5], ["S", "2c", 0.25, 0.25, 0.8262]], "relaxed_in": "r²SCAN", "before_relaxation": {"source": "a calculated one from the Open Quantum Materials Database", "space_group": "P4/nmm", "origin_choice": 2, "cell": {"a": 3.829, "c": 8.328}, "sites": [["Y", "2c", 0.25, 0.25, 0.3618], ["Cu", "2a", 0.75, 0.25, 0], ["O", "2b", 0.75, 0.25, 0.5], ["S", "2c", 0.25, 0.25, 0.8264]]}}, "values": {"formation_energy_eV_per_atom": -2.245, "energy_above_hull_meV_per_atom": 36, "cohesive_energy_eV_per_atom": 5.7, "band_gap_eV": 1.95, "gap_is_direct": true, "least_direct_gap_eV": 1.95, "density_g_per_cm3": 5.5, "volume_Å3_per_atom": 15.14, "magnetic_order": "none", "dimensions_of_bonding": 3, "is_polar": false, "nearest_neighbours_Å": {"Y–O": 2.22, "Cu–S": 2.39}, "neighbours": {"Y": "4 O at 2.22 Å and 4 S at 3.12 Å", "Cu": "4 S at 2.39 Å and 4 Cu at 2.69 Å [CuS₄ tetrahedron, angles 105 to 112°]", "O": "4 Y at 2.22 Å", "S": "4 Cu at 2.39 Å and 4 Y at 3.12 Å"}, "shortest_distances_of_other_pairs_Å": {"Y–Y": 3.53, "Y–Cu": 3.58}, "lowest_mixture_of_other_formulas": [{"formula": "Y2O2S", "space_group": "P-3m1", "share_of_atoms": 0.625, "formation_energy_eV_per_atom": -3.516, "structure_is_from": "the Materials Project"}, {"formula": "Cu3S2", "space_group": "P-42_1m", "share_of_atoms": 0.312, "formation_energy_eV_per_atom": -0.267, "structure_is_by_analogy": true}, {"formula": "Cu", "share_of_atoms": 0.062}], "energy_above_that_mixture_meV_per_atom": 36}, "notes_on_the_results": {"notes": ["Through its 4 O and 4 S, Y shares faces with 4 Y, edges with 4 Y and 4 Cu, and corners with 4 Y and 8 Cu. Through its 4 S, Cu shares edges with 4 Y and 4 Cu, and corners with 8 Y and 4 Cu (Cu–S–Cu 105°).", "The formation energy is relative to hcp Y (ferromagnetic in r²SCAN, unlike the real metal; the moments lower that metal by about 40 meV per Y atom), fcc Cu, O₂ molecules and orthorhombic S₈.", "The relaxed crystal is itself among the listed phases, one built by analogy with a form of LaCuOS.", "No moments survive from a start with parallel spins.", "The band gap is direct, at Γ."]}, "run_times": {"relaxation_and_ground_state": ["The learned potential PET-MAD, first guess at the structure, which DFT may not use (8 atoms): 13 s on 4 vCPUs (AMD EPYC).", "r²SCAN single point, 2 runs (8 atoms): 9 s (294 k-points) and 11 s (72 k-points, spin-polarised) on 4 vCPUs (AMD EPYC).", "r²SCAN relaxation (8 atoms, 72 k-points, 4 steps): 9 s on 4 vCPUs (AMD EPYC).", "r²SCAN single point with band energies, 2 runs (8 atoms, 72 k-points): 7 s (bands at 3 k-points) and 8 s (bands at 69 k-points) on 4 vCPUs (AMD EPYC).", "Together these used 3.8 vCPU-minutes."]}}